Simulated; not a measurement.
{"formula": "LaTiSi", "space_group": "P4/nmm", "property": "orbital make-up of the electronic states", "method": {"name": "r²SCAN, with Löwdin's projections of the states", "program": "our DFT code", "known_error": "In our tests on 61 crystals, our DFT code and VASP agreed within 0.05 eV on a centre and 1 point on a share nine times in ten, but another choice of orbitals often changes a share by 10 to 60% of itself, and typically moves a centre by 0.1 eV, or by 0.3 for an early metal's d and 0.7 for a metal's p."}, "notes": ["Our DFT code projects the states on free atoms' orbitals, made orthogonal by Löwdin's method, and our own script averages over energy, so counts and shares are approximate.", "A shell's centre is the mean energy of the middle 80% of its filled states, over all its element's atoms, and its marks are the means around their 10% and 90% points. Its count includes its share of the bonds, so a formally empty shell has one too.", "Energies are from the Fermi level, and states are counted down to −12 eV, or −17 for La 5d, Ti 3d and Si 3p. A shell may have gaps between its marks, so its centre is a mean and needn't be a level. Weight in a distant band can pull a mark far out, and the centre too.", "Densities of states are of both spins, and are converged to about 5%, except beside narrow peaks and in dips. Those at the Fermi level are averaged over about 0.1 eV, so beside a steep edge they take in its tail.", "The rest of the states lies in shells that aren't named, such as most elements' outer s, or in no orbital, as between the atoms. Most metals' empty p shells aren't projected on, so their neighbours' counts and shares take in part of that weight.", "The d shell of La is wide enough to take in part of the neighbours' states, so its weight in the filled states and at the Fermi level can be too high.", "The f shell of La is empty in the free atom, so its count is mixed in from other states, and its weight in the filled states and at the Fermi level depends much on the projection.", "The remaining notes are on the crystal's structure and ground state.", "r²SCAN can give a metal moments that are too large, or that the real one lacks, and can choose the wrong order."], "caution": "The crystal's structure or ground state is in some doubt; see the notes after the results.", "values": {"filled_shells": {"La 5d": {"electrons_per_atom": 2.2, "centre_eV": -1.64, "lower_mark_eV": -5.5, "upper_mark_eV": -0.3}, "La 4f": {"electrons_per_atom": 0.1, "centre_eV": -1.22, "lower_mark_eV": -3.7, "upper_mark_eV": -0.2}, "Ti 3d": {"electrons_per_atom": 2.8, "centre_eV": -1.31, "lower_mark_eV": -3.8, "upper_mark_eV": -0.3}, "Si 3p": {"electrons_per_atom": 3.2, "centre_eV": -2.14, "lower_mark_eV": -3.4, "upper_mark_eV": -1.0}}, "states_at_the_fermi_level_per_eV_per_atom": 0.5, "mean_states_per_eV_per_atom_in_ranges_from_the_fermi_level": {"−1.5 to 0 eV": 0.79, "−0.3 to 0 eV": 0.81, "0 to 0.3 eV": 0.52, "0 to 1.5 eV": 0.87}, "shares_at_the_fermi_level_percent": {"Ti 3d": 46, "La 5d": 34, "Si 3p": 7, "La 4f": 4, "the rest": 9}, "states_at_the_fermi_level_per_eV_per_atom_of_its_element": {"La 5d": 0.51, "La 4f": 0.055, "Ti 3d": 0.69, "Si 3p": 0.1}}, "structure": {"origin_choice": 2, "cell": {"a": 4.126, "c": 8.242}, "sites": [["La", "2c", 0.25, 0.25, 0.3477], ["Ti", "2a", 0.75, 0.25, 0], ["Si", "2c", 0.25, 0.25, 0.7932]], "relaxed_in": "r²SCAN", "starting_structure": "a calculated one from the Alexandria database"}, "ground_state": {"method": "r²SCAN", "program": "our DFT code", "energy_above_hull_meV_per_atom": 23, "magnetic_order": "antiferromagnetic"}, "notes_on_the_results": {"notes": ["Within 1.5 eV of the Fermi level the density of states, per eV and atom and averaged over about 0.1 eV, is highest (1.37) at the upper end of that range. Within 1.5 eV of the Fermi level it is lowest (0.31) at −1.15 eV.", "The remaining notes are on the crystal's structure and ground state.", "In its magnetic order, a distortion shifts atoms by up to 0.03 Å, which is averaged out in the structure that is given."]}, "run_times": {"this_property": ["Our DFT code, r²SCAN single point with density of states (24 atoms, 90 k-points, 528-point k-mesh for the density of states, spin-polarised): 2.2 min on 16 vCPUs (AMD EPYC)."]}}